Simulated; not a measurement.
{"material": "Cmcm ScGe(010) on I4₁/amd Sn(100)", "family": "joints between two conductors", "design": {"substrate": "Sn", "film": "ScGe", "fit": 1}, "method": "One abrupt interface between two stoichiometric slabs in vacuum, at 0 K, with the film strained to the substrate. Indices are on the axes of each space group's standard setting. Each crystal was relaxed beforehand in r²SCAN+rVV10 in VASP. The learned potential PET-MAD ranked its faces and endings, and with D3 chose the arrangement, and but for magnetic metals and some other magnets set the film's thinning and inner displacements and each slab's far face, which DFT holds as they are. r²SCAN+rVV10 in our DFT code (PAW, 480 eV, dipole correction) relaxed up to 6 Å on each side of the interface, and the same atoms of each slab alone, for up to three pairs of endings. The values are those of the pair with the highest work of separation less the cost of its two cuts, which is the potential's less what the bare slabs gain in DFT.", "check_against_measurements": {"summary": "The works were compared with published values for 30 pairs. The 6 pairs of solid elements, whose values rest on estimated surface energies, were 0.27 J/m² off (root mean square), but the 24 of a metal on a carbide, nitride or boride, mostly measured as liquid drops and then raised by 28% (the median by which the solid metals' calculated surface energies exceed their liquids' measured surface tensions), were 1.3 J/m² too high on average, and their differences hardly beat predicting none (1.15 against 1.26 J/m²). The work functions of 41 faces, nearly all of elements, were 0.31 eV off, and 0.11 eV too low on average. Works between other compounds, and the distance, are unchecked. About a fifth of the library was added after this comparison: most of its magnets, ordered alloys and semimetals, every crystal of over 24 atoms, and those with Pr, Nd or a noble gas.", "properties": {"work of separation": {"bar": "missed, with an error in a change of 1.18 J/m², against a bar of 0.45 and 1.44 for predicting no change", "least_change_taken_as_resolved": "1.45 J/m²"}, "contact potential": {"bar": "missed, with an error in a change of 0.41 eV, against a bar of 0.30 and 0.82 for predicting no change", "least_change_taken_as_resolved": "0.45 eV"}}}, "warnings": ["Nothing tests how far the two crystals would react in time, or whether this interface could be grown. Other faces, endings or oxygen contents can give very different values."], "substrate": {"formula": "Sn", "space_group": "I4_1/amd", "lattice_lengths_A": [5.836, 5.836, 3.185], "face": "(100)", "cells_in_the_ending": 1, "outer_planes_before_relaxing": "Sn₂, Sn₂ at 2.9 Å", "bare_work_function_eV": 4.03}, "film": {"formula": "ScGe", "space_group": "Cmcm", "lattice_lengths_A": [4.009, 10.064, 3.758], "face": "(010)", "cells_in_the_ending": 1, "outer_planes_before_relaxing": "Sc, Ge at 0.5 Å, Ge at 2.3 Å, Sc at 2.7 Å", "on_the_relaxed_bare_face": "each element's outermost atom lies at a depth of 0.0 Å for Sc and 0.2 Å for Ge", "note": "The lattice lengths are the unstrained crystal's, and the bare levels the strained film's.", "bare_work_function_eV": 2.83}, "fit": "5 cells of ScGe(010) on 4 of Sn(100), with [20-1] along [01-2], in 74.4 Å² and 92 atoms; the film is strained by +2.0% and −3.2% in the plane and +0.4% along its normal", "values": {"work_of_separation_J_per_m2": 1.59, "shortest_distance_across_A": 2.99, "contact_potential_eV": -1.2}, "standard_errors": {}, "definitions": {"work_of_separation_J_per_m2": "The energy to part the interface into two relaxed slabs, with the film still strained.", "shortest_distance_across_A": "The shortest distance between an atom of the substrate and one of the film.", "contact_potential_eV": "The film's work function less the substrate's, on the bare faces that join."}, "search": ["the learned potential PET-MAD, with D3's dispersion, relaxed 32 placings, and has a work of separation of 1.72 J/m² for this one", "Sn ends, before relaxing and in one cell of its face, in Sn₂, Sn₂ at 2.9 Å", "ScGe ends, before relaxing and in one cell of its face, in Sc, Ge at 0.5 Å, Ge at 2.3 Å, Sc at 2.7 Å"], "other_endings": [], "bonding": "shortest distance across 2.99 Å (Sc–Sn, the film's atom first); contacts within 1.17 times their covalent radii and 0.7 Å of both atoms' shortest: Sc–Sn 21.5 per nm² at 2.99–3.48 Å", "structure": {"cell_A": [[6.371, 5.836, 0.0], [-6.371, 5.836, 0.0], [0.0, 0.0, 38.4]], "symbols": "Sn Sn Sn Sn Sn Sn Sn Sn Sn Sn Sn Sn Sn Sn Sn Sn Sn Sn Sn Sn Sn Sn Sn Sn Sn Sn Sn Sn Sn Sn Sn Sn Sc Ge Ge Sc Sc Ge Ge Sc Sc Ge Ge Sc Sc Ge Ge Sc Sc Ge Ge Sc Sc Ge Ge Sc Sc Ge Ge Sc Sc Ge Ge Sc Sc Ge Ge Sc Sc Ge Ge Sc Sc Ge Ge Sc Sc Ge Ge Sc Sc Ge Ge Sc Sc Ge Ge Sc Sc Ge Ge Sc", "substrate_atoms": 32, "positions_from_the_learned_potential_A": [[-0.44, 8.76, 7.26], [-3.62, 5.84, 7.3], [-2.24, 5.84, 10.02], [-1.76, 8.75, 10.0], [-0.83, 8.79, 12.98], [-3.15, 5.78, 13.0], [-3.08, 5.77, 16.0], [-0.87, 8.81, 15.98], [2.75, 2.92, 7.26], [5.93, 5.84, 7.3], [-5.42, 5.84, 10.02], [1.42, 2.92, 10.0], [2.38, 2.86, 12.95], [0.04, 0.04, 12.97], [-6.17, 5.98, 15.88], [2.01, 2.8, 15.89], [2.75, 8.76, 7.26], [-0.44, 5.84, 7.3], [0.95, 5.84, 10.02], [1.42, 8.75, 10.0], [2.35, 8.7, 12.96], [0.01, 5.87, 12.97], [0.39, 5.93, 15.91], [2.22, 8.57, 15.89], [-0.44, 2.92, 7.26], [2.75, 5.84, 7.3], [4.13, 5.84, 10.02], [-1.76, 2.92, 10.0], [-0.82, 2.95, 12.95], [3.2, 5.79, 12.95], [3.49, 5.56, 15.88], [-1.08, 3.15, 15.88], [1.84, 8.41, 31.14], [0.56, 6.08, 30.89], [-0.07, 7.83, 29.0], [-1.35, 5.49, 28.52], [-0.08, 7.83, 26.26], [2.47, 6.66, 25.77], [-1.99, 7.24, 23.97], [0.56, 6.07, 23.48], [1.83, 8.42, 21.2], [0.56, 6.08, 20.75], [-0.11, 7.84, 18.92], [-1.31, 5.44, 18.39], [-1.99, 7.25, 31.14], [-3.26, 4.91, 30.89], [-3.9, 6.66, 29.0], [1.2, 10.16, 28.52], [-3.9, 6.66, 26.26], [-1.35, 5.49, 25.77], [-5.81, 6.08, 23.97], [-3.26, 4.91, 23.48], [-1.98, 7.24, 21.2], [-3.25, 4.91, 20.73], [-3.86, 6.65, 18.94], [1.19, 10.17, 18.29], [-5.81, 6.08, 31.14], [-0.71, 9.58, 30.89], [5.02, 5.49, 29.0], [-2.62, 8.99, 28.52], [5.02, 5.49, 26.26], [1.2, 10.16, 25.77], [3.11, 4.91, 23.97], [-0.71, 9.58, 23.48], [-5.8, 6.07, 21.2], [-0.72, 9.59, 20.73], [5.0, 5.52, 18.93], [-2.66, 9.04, 18.38], [3.11, 4.91, 31.14], [1.84, 2.58, 30.89], [1.2, 4.32, 29.0], [-0.07, 1.99, 28.52], [1.2, 4.32, 26.26], [-2.62, 8.99, 25.77], [-0.71, 3.74, 23.97], [1.84, 2.57, 23.48], [3.11, 4.91, 21.22], [1.84, 2.58, 20.76], [1.2, 4.33, 18.97], [-0.02, 1.97, 18.41], [-0.71, 3.74, 31.14], [4.39, 7.25, 30.89], [-2.62, 3.16, 29.0], [2.48, 6.66, 28.52], [-2.62, 3.16, 26.26], [-0.08, 1.99, 25.77], [1.84, 8.41, 23.97], [4.38, 7.24, 23.48], [-0.7, 3.74, 21.22], [4.39, 7.24, 20.74], [-2.61, 3.14, 18.95], [2.41, 6.69, 18.41]], "relaxed_positions_A": [[-0.44, 8.76, 7.26], [-3.62, 5.84, 7.3], [-2.24, 5.84, 10.02], [-1.76, 8.75, 10.0], [-0.92, 8.82, 13.06], [-3.06, 5.75, 13.08], [-3.08, 5.76, 16.09], [-0.9, 8.81, 16.08], [2.75, 2.92, 7.26], [5.93, 5.84, 7.3], [-5.42, 5.84, 10.02], [1.42, 2.92, 10.0], [2.3, 2.83, 13.03], [0.13, 0.06, 13.05], [-6.18, 5.97, 15.97], [2.02, 2.81, 16.0], [2.75, 8.76, 7.26], [-0.44, 5.84, 7.3], [0.95, 5.84, 10.02], [1.42, 8.75, 10.0], [2.26, 8.67, 13.04], [0.09, 5.9, 13.04], [0.37, 5.92, 16.01], [2.22, 8.57, 15.97], [-0.44, 2.92, 7.26], [2.75, 5.84, 7.3], [4.13, 5.84, 10.02], [-1.76, 2.92, 10.0], [-0.89, 2.97, 13.03], [3.28, 5.76, 13.04], [3.51, 5.57, 15.98], [-1.1, 3.15, 15.97], [1.83, 8.42, 31.31], [0.56, 6.09, 31.06], [-0.08, 7.84, 29.16], [-1.35, 5.5, 28.68], [-0.08, 7.84, 26.42], [2.47, 6.67, 25.94], [-1.99, 7.25, 24.13], [0.56, 6.09, 23.65], [1.83, 8.43, 21.38], [0.56, 6.09, 20.89], [-0.1, 7.85, 19.1], [-1.32, 5.46, 18.53], [-1.99, 7.26, 31.31], [-3.26, 4.92, 31.06], [-3.9, 6.67, 29.16], [1.2, 10.17, 28.68], [-3.9, 6.67, 26.42], [-1.36, 5.5, 25.94], [-5.81, 6.09, 24.13], [-3.27, 4.92, 23.65], [-1.99, 7.25, 21.37], [-3.26, 4.91, 20.87], [-3.88, 6.66, 19.1], [1.19, 10.18, 18.42], [-5.81, 6.09, 31.31], [-0.72, 9.59, 31.06], [5.02, 5.5, 29.16], [-2.63, 9.0, 28.68], [5.01, 5.5, 26.42], [1.19, 10.17, 25.94], [3.1, 4.92, 24.13], [-0.72, 9.59, 23.65], [-5.81, 6.08, 21.38], [-0.72, 9.6, 20.87], [5.0, 5.52, 19.11], [-2.66, 9.04, 18.52], [3.11, 4.92, 31.31], [1.83, 2.59, 31.06], [1.19, 4.34, 29.16], [-0.08, 2.0, 28.68], [1.19, 4.34, 26.42], [-2.63, 9.0, 25.94], [-0.72, 3.75, 24.13], [1.83, 2.58, 23.65], [3.1, 4.92, 21.38], [1.83, 2.58, 20.89], [1.2, 4.33, 19.12], [-0.03, 1.98, 18.52], [-0.72, 3.76, 31.31], [4.38, 7.26, 31.06], [-2.63, 3.17, 29.16], [2.47, 6.67, 28.68], [-2.63, 3.17, 26.42], [-0.08, 2.0, 25.94], [1.83, 8.42, 24.13], [4.38, 7.25, 23.65], [-0.71, 3.75, 21.38], [4.38, 7.25, 20.89], [-2.61, 3.15, 19.11], [2.41, 6.7, 18.53]], "largest_force_eV_per_A": 0.024}, "run_times": ["structure search with the learned potential PET-MAD and D3 (92 atoms): 85 s on 16 vCPUs (Intel Xeon).", "r²SCAN+rVV10 relaxation of a slab in our DFT code, 3 runs (32 to 92 atoms): 37 to 128 s each on 16 vCPUs (AMD EPYC, Intel Xeon).", "r²SCAN+rVV10 single point of a slab in our DFT code, 3 runs (32 to 92 atoms): 29 to 211 s each on 16 vCPUs (AMD EPYC)."]}